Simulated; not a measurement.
{"formula": "Ca8NiN2", "space_group": "C2/m", "property": "magnetic moments under pressure", "method": {"name": "r²SCAN, from cells of slightly less and more volume with the shape and atoms relaxed, at 0 K", "program": "dft", "known_error": "In our tests of r²SCAN on three strongly magnetic metals, the net moment's fall with pressure was within 12% of the measured one in two of them, but three times too small in YFe₂, and in 29 crystals whose d ln m/d ln V was 1 or more, another meta-GGA found no magnetic order in half, and typically differed by a factor of two in the rest."}, "caution": "The crystal's structure or ground state is in some doubt; see the notes after the results.", "structure": {"cell": {"a": 13.018, "b": 7.391, "c": 6.488, "beta": 106.14}, "sites": [["Ca", "4i", 0.1344, 0, 0.7326], ["Ca", "4i", 0.3648, 0, 0.2714], ["Ca", "8j", 0.1414, 0.2431, 0.2821], ["Ni", "2a", 0, 0, 0], ["N", "4i", 0.2535, 0, 0.5014]], "relaxed_in": "r²SCAN", "starting_structure": "a calculated one from the Alexandria database"}, "values": {"log_moment_slope_with_log_volume": -1.75, "hydrostatic_bulk_modulus_GPa": 33.4}, "ground_state": {"method": "r²SCAN", "program": "dft", "energy_above_hull_meV_per_atom": 119, "magnetic_order": "ferromagnetic", "kind_of_order_is_decided_in_this_method": false}, "notes_on_the_results": {"notes": ["With 2% less and more volume (steps of 0.02 in ln V), and the shape and atoms relaxed, in the same magnetic order, the pressure changes by +0.70 and −0.64 GPa, which is a bulk modulus of 33.4 GPa. Each 1% of volume changes a by 0.32%, b by 0.35% and c by 0.34%, and the angles too.", "The integral of the spin density's size, which is 0.08 μB per atom, changes by +3.84% when squeezed and by −3.17% when stretched, so d ln m/d ln V is −1.75. The net moment changes by +0.035 and −0.031 μB per formula unit.", "The remaining notes are on the crystal's structure and ground state.", "The magnetic order is undecided, since no order with opposed spins was tried. DFT often gives a metal weak moments that the real one lacks, so this one's may not be real."]}, "run_times": {"this_property": ["r²SCAN relaxation in a fixed cell, 9 runs (11 atoms, 320 k-points, spin-polarised): from 38 s (1 step) to 4.4 min (3 steps) on 16 vCPUs, summing to 23 min."]}}